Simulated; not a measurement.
{"formula": "Li2CaMoF8", "space_group": "I-4", "property": "magnetic ground state among collinear orders", "method": {"name": "r²SCAN+U (U = 2.7 eV on Mo)", "program": "dft", "known_error": "On oxides and halides with a U in our tests, it told rightly whether a magnet has a net moment or is an antiferromagnet in 158 of 184, missed measured ordered moments by 0.3 μB on average, and gave an order to 10 of 11 that really have none. Its competing phases and elements may have used any of our builds. Put on one zero, their energies agreed within 0.13 meV per atom in nine of ten, but about one magnetic run in fifty ended in another state."}, "notes": ["The moments are spins alone, and a site's is that within a sphere whose radius is about 0.4 of its atom's shortest bond. That holds only a third to three quarters of a 4d or 5d ion's spin.", "The gap in r²SCAN+U may be too narrow, but a U on Mo or W can also open a gap in a crystal that is really a metal."], "caution": "Some of these results are doubtful; see the notes after them.", "structure": {"cell": {"a": 5.05, "c": 10.415}, "sites": [["Li", "2a", 0, 0, 0], ["Li", "2c", 0, 0.5, 0.25], ["Ca", "2b", 0, 0, 0.5], ["Mo", "2d", 0, 0.5, 0.75], ["F", "8g", 0.1688, 0.269, 0.8974], ["F", "8g", 0.2046, 0.777, 0.334]], "relaxed_in": "r²SCAN+U (U = 2.7 eV on Mo)", "starting_structure": "a calculated one from the Alexandria database"}, "values": {"magnetic_order": "ferromagnetic", "kind_of_order_is_decided_in_this_method": false, "net_moment_μB_per_formula_unit": 2.0, "magnetisation_T": 0.18, "site_moments_μB": {"Mo": 1.23}, "list_of_orders": [{"order": "spins opposed in all of the Mo–Mo pairs at 5.05 Å and half at 6.31 Å", "energy_meV_per_magnetic_atom": -0.1}, {"order": "spins opposed in half of the Mo–Mo pairs at 5.05 Å and half at 6.31 Å", "energy_meV_per_magnetic_atom": 0.0}, {"order": "parallel spins", "energy_meV_per_magnetic_atom": 0}, {"order": "spins opposed in none of the Mo–Mo pairs at 5.05 Å and all at 6.31 Å", "energy_meV_per_magnetic_atom": 0.2}]}, "ground_state": {"method": "r²SCAN+U", "program": "dft", "energy_above_hull_meV_per_atom": 31}, "notes_on_the_results": {"notes": ["By their coarse meshes of k-points, the list's energies can be several meV off.", "The lowest orders that were compared lie within 1 meV per magnetic atom of each other, so in this method the crystal would order only below about 10 K, if at all, unless other pairs of spins couple more strongly.", "The magnetic order is undecided, since the lowest states are too close to rank with confidence. One of them has opposed spins and no net moment, and the values are for another.", "No state is clearly lower than this one, of those found from five collinear starts. The list's distances and energies, per Mo, are from rougher runs with fewer k-points, on the structure relaxed from parallel spins. With the full k-points, and relaxed only where that promised a gain, the best other state lies 0.2 meV per Mo lower. That is so slight that parallel spins are shown by convention. The gap depends on the order: in r²SCAN+U and on the same k-points, another state, with opposed spins and no net moment, has a gap that is 0.23 eV wider. The list leaves out the state without moments, which lies at +1225.", "The electrons with a U may settle in several states, and this is the lowest that a search found in this cell."]}}